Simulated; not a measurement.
{"formula": "Hf7ZrO16", "space_group": "P1", "property": "point defect", "of": {"defect": "interstitial H"}, "method": {"name": "HSE06 supercell at one k-point, with the atoms held where r²SCAN left them after a search in PBEsol, and corrected for its size", "program": "VASP 6.6.1, with our DFT code for the band gap and the permittivities, and pydefect 0.10.1 for the correction", "known_error": "Hydrogen's levels were 0.09 eV from measured ones on average in eight semiconductors, though in wide gaps it came out deep where a shallow state is also seen."}, "notes": ["Charges from +1 to −1 were calculated, in a supercell of 96 atoms whose images lie 10.1 Å apart. There, at one mean-value k-point, away from Γ, VASP relaxed eleven defect structures with PBEsol, and then, with r²SCAN, the best at each charge that the defect held. A relaxation stops, often at its first step in the second functional, once it is predicted to gain under 4 meV more in the first or 8 meV in the second, and that gain is counted. One that runs out of steps may have up to 50 meV left. The size correction (after Kumagai and Oba) uses a static permittivity of 20 to 24 by axis.", "Only its likeliest places were calculated, so a lower one may have been missed. Only the nearest neighbours are listed, so longer bonds may be left out.", "The remaining notes are on the crystal's structure and ground state.", "The gap in r²SCAN is typically 20 to 30% too narrow, by our tests."], "caution": "Some of these results are doubtful; see the notes after them.", "values": {"host_band_gap_eV": 5.91, "stable_charges": [1, -1], "transition_levels": [{"charges": "+1/-1", "above_valence_band_eV": 3.99, "below_conduction_band_eV": 1.92}]}, "structure": {"cell": {"a": 7.137, "b": 7.146, "c": 7.276, "alpha": 119.25, "beta": 119.16, "gamma": 90.33}, "sites": [["Hf", "1a", 0, 0, 0], ["Hf", "1a", 0.0167, 0.0165, 0.4999], ["Hf", "1a", 0.0326, 0.5323, 0.5653], ["Hf", "1a", 0.0493, 0.5493, 0.065], ["Hf", "1a", 0.4997, 0.4991, 0.0001], ["Hf", "1a", 0.5324, 0.0313, 0.5646], ["Hf", "1a", 0.5497, 0.0486, 0.0646], ["Zr", "1a", 0.5174, 0.5161, 0.5013], ["O", "1a", 0.0004, 0.8604, 0.6645], ["O", "1a", 0.1216, 0.3709, 0.7642], ["O", "1a", 0.1782, 0.928, 0.3012], ["O", "1a", 0.1861, 0.5481, 0.398], ["O", "1a", 0.3207, 0.1787, 0.1639], ["O", "1a", 0.3693, 0.7268, 0.8975], ["O", "1a", 0.389, 0.1384, 0.8005], ["O", "1a", 0.4096, 0.6602, 0.2634], ["O", "1a", 0.5011, 0.359, 0.6654], ["O", "1a", 0.6224, 0.8726, 0.7653], ["O", "1a", 0.6784, 0.4272, 0.2992], ["O", "1a", 0.6877, 0.0481, 0.3991], ["O", "1a", 0.8202, 0.6811, 0.1643], ["O", "1a", 0.8688, 0.2279, 0.8988], ["O", "1a", 0.8918, 0.6402, 0.802], ["O", "1a", 0.9104, 0.1598, 0.2646]], "relaxed_in": "r²SCAN", "starting_structure": "an ordered model of a disordered alloy, made by putting other elements into a structure from the Materials Project or the Crystallography Open Database and relaxing it with the learned potential PET-OMat"}, "ground_state": {"method": "r²SCAN", "program": "our DFT code", "energy_above_hull_meV_per_atom": 20, "magnetic_order": "none"}, "notes_on_the_results": {"notes": ["VASP then ran HSE06 on three of the defect's structures and on the perfect cell, with the atoms held. Those are the states that were stable in r²SCAN or might become so, and the hybrid hasn't tested any other charge. The valence-band top is the perfect cell's highest level, moved by r²SCAN's step from its k-point to the true top, and the gap of 5.9 eV is HSE06's by our DFT code. These values leave out spin–orbit coupling, which narrows the ground state's gap by 0.04 eV.", "As the Fermi level rises through the gap, the defect's charge goes from +1 to −1. (+1/−1) lies 3.99 eV above the valence-band top and 1.92 eV below the conduction-band bottom. It takes more than one electron at once (negative U), and there the charge 0 lies 1.22 eV higher.", "Counting from the valence-band top, the study from r²SCAN's energies, in the same gap, has (+1/−1) at 3.87 eV.", "At a charge of +1, it has 1 O at 0.98 Å. At a charge of −1, it has 1 Zr at 1.91 Å, 1 Hf at 2.02 Å and 4 O at 2.10 to 2.29 Å.", "HSE06 often makes so wide a gap too narrow, by a few tenths of an eV or, in the widest, by over 2 eV, so levels may lie further from one edge or both than is given, and one just inside the true gap may be missed."]}, "run_times": {"this_property": ["Our DFT code, r²SCAN single point (24 atoms, 48 k-points): 9 s on 16 vCPUs (AMD EPYC).", "Our DFT code, HSE06 single point with band energies (24 atoms, 3×3×3 k-mesh, bands at 3 k-points): 2.9 min on 16 vCPUs (AMD EPYC).", "Our DFT code, r²SCAN single point with band energies (24 atoms, 4×4×4 k-mesh, bands at 4 k-points): 17 s on 16 vCPUs (AMD EPYC).", "Our DFT code, r²SCAN DFPT Γ-point phonons, permittivity and Born charges with their ground state (24 atoms, 48 k-points, 48-point k-mesh for the density and further k-points of its own for the field's response): 2.4 min on 16 vCPUs (AMD EPYC).", "pydefect, finite-size charge corrections, 13 runs: 2 to 3 s each on 4 vCPUs, summing to 28 s.", "Its runs, timed or not, include those on the perfect crystal, and the semilocal search for the defect's structures."]}}